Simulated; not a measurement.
{"title": "The residual resistivity of Al3Sc (L12) with O between the sites, 2.9 for each 100 of all its sites", "composition, at.%": {"Sc": 24.3, "Al": 72.9, "O": 2.8}, "the perfect crystal": "Al3Sc (L12), Pm-3m (221)", "series": ["The residual resistivity of Al3Sc (L12) with O between the sites", "The residual resistivity of Al3Sc (L12) with defects, about 3 for each 100 of all the crystal's sites", "The residual resistivity of conductors with O between the sites, about 3 for each 100 of all the crystal's sites"], "method": "The Kubo–Greenwood formula, summed by our own script on the levels and velocities of plane-wave PAW DFT in VASP 6.6.1, in r²SCAN, PBEsol and LDA, all on structures that PBEsol relaxed at 520 eV on 2×2×2 k-points. Each method has one self-consistent run on each cell, on 8 other inequivalent k-points, at 400 eV, with a Gaussian smearing of 0.1 eV and the PBE PAW datasets O, Al and Sc_sv. The runs have no spin, and no moments were tried. A periodic cell conducts perfectly by itself, so each one's conductivity, as a mean over directions, was summed with an added scattering rate η of 0.1 to 0.5 eV (a Lorentzian's half width), and fitted to 1/(ρ + aη) + cη. The result is the cells' mean ρ, and the extrapolation is our own. The atoms are at rest, so it leaves out phonons, as well as grain boundaries, surfaces, spin–orbit coupling and localisation beyond the cell.", "structures found by": "Three supercells of different shapes each had 52 Sc and 156 Al sites. In each, 6 O atoms were put at random, but at least 2.45 Å apart, on images of one place. That place is the lowest that the learned potential PET-MAD found for a lone one, by relaxing it from 5 holes and points between neighbours. Each cell was shaken and relaxed on PET-MAD, and PBEsol then relaxed its atoms and its cell. The disorder is frozen in, and wasn't annealed. We didn't calculate whether the crystal would hold so much, or would hold it in this form, so a real film may instead have other defects, clusters or a second phase.", "our tests": "We compared about 680 of our results with about 3 defects for each 100 sites, in PBEsol, with the dilute limit by another method and program, which they needn't match exactly. In hosts with ample carriers, about 530 defects with no spin gave a median of 0.99 times that limit, with four fifths between 0.78 and 1.22 times, and all between 0.3 and 2.5. Another 70 weak scatterers, whose limit is under 5 µΩ·cm, gave 0.8 to 2.3 times, and 34 that were run with spin 0.2 to 1.9. In semimetals and other hosts with few carriers, 46 gave 0.1 to 3.3 times. That leaves out the cases that we call unresolved and ten whose guests lay in another place, and no larger amount was compared. The functionals share these errors, so their spread is no bound on them.", "lab check": "This method narrowly passed its lab check on crystals. r²SCAN (or PBEsol, for three with moments) was off by a factor of 1.32 on average, where our limit for passing is 1.35, against the measured residual resistivities of 21 crystals with 2 to 26% of vacancies or solutes. It gave 0.6 to 1.3 times the measured value, but 3.5 times for one nitride whose perfect crystal is unstable. It put in the right order all ten pairs that differ only in amount, and whose measured values differ by over 20%. None had interstitials or exchanged atoms, and none was of NiAl, TiN, Ru, Mo, Rh or Ir.", "results": {"r²SCAN": {"the residual resistivity, in µΩ·cm": 42.8, "the same from each cell alone, µΩ·cm": [44.2, 43.4, 40.7], "the same from η of 0.2 to 0.6 eV, µΩ·cm": 46.9, "the same for the perfect crystal, which should give zero, µΩ·cm": 0.2, "states at the Fermi level, per eV and atom": 0.31, "the perfect crystal's states there": 0.29}, "PBEsol": {"the residual resistivity, in µΩ·cm": 43.2, "the same from each cell alone, µΩ·cm": [44.9, 43.2, 41.3], "the same from η of 0.2 to 0.6 eV, µΩ·cm": 47.6, "the same for the perfect crystal, which should give zero, µΩ·cm": 0.3, "states at the Fermi level, per eV and atom": 0.34, "the perfect crystal's states there": 0.31}, "LDA": {"the residual resistivity, in µΩ·cm": 43.5, "the same from each cell alone, µΩ·cm": [45.3, 43.5, 41.6], "the same from η of 0.2 to 0.6 eV, µΩ·cm": 47.9, "the same for the perfect crystal, which should give zero, µΩ·cm": 0.3, "states at the Fermi level, per eV and atom": 0.34, "the perfect crystal's states there": 0.31}}, "the methods' range, as % of their mean": 2, "the resistivity over the number of defects for each 100 of all the sites, µΩ·cm": {"r²SCAN": 15, "PBEsol": 15, "LDA": 15}, "each element's rough share of the states at the Fermi level within the atoms' spheres, in r²SCAN, %": {"Sc": 69, "Al": 29, "O": 1}, "the relaxed cells, in PBEsol": {"density, g/cm³": 3.08, "the perfect crystal's density, g/cm³": 3.08, "swelling over the perfect crystal with as many sites, % by volume (unsure by 0.5 points or more)": 1.7, "a guest's mean number of host atoms within 1.25 times its distance from the second nearest": {"Al": 3.0, "Sc": 1.0}, "the largest principal strain of any cell against the perfect crystal, at equal volumes, % (unsure by up to 2 points)": 0.1, "rms move of the atoms from their sites, Å": 0.06, "shortest and typical distance from an atom of the first element to the nearest of the second, Å": {"O–O": [2.72, 6.05], "O–Sc": [2.1, 2.13], "O–Al": [1.81, 1.83], "Sc–Sc": [3.92, 4.03], "Sc–Al": [2.77, 2.84], "Al–Al": [2.74, 2.85]}}, "the first cell": {"vectors, Å": [[0.001, 8.202, -12.299], [-0.003, 12.306, 8.202], [16.408, -0.002, -0.003]], "atoms, Å": [["O", 2.93, 13.47, 1.21], ["O", 5.29, 11.12, 5.33], ["O", 13.48, 17.58, -2.92], ["O", 9.38, 9.37, -2.92], ["O", 9.4, 5.28, 2.93], ["O", 15.23, 7.01, -2.93], ["Al", 16.41, 10.25, -10.25], ["Al", 2.04, 8.21, -10.24], ["Al", 2.04, 2.06, 0.02], ["Al", 0.13, 6.1, -2.01], ["Al", 2.06, 4.08, -2.05], ["Al", 2.04, 6.13, -4.11], ["Al", 0.01, 6.14, 2.07], ["Al", 2.05, 4.09, 2.05], ["Al", 2.06, 6.15, 0.03], ["Al", 0.02, 10.26, -6.17], ["Al", 2.06, 8.21, -6.18], ["Al", 2.04, 10.25, -8.2], ["Al", 16.4, 10.23, -2.04], ["Al", 2.04, 8.19, -2.04], ["Al", 2.07, 10.26, -4.11], ["Al", 16.37, 10.23, 2.06], ["Al", 2.05, 8.2, 2.06], ["Al", 2.04, 10.26, 0.0], ["Al", 0.03, 10.25, 6.15], ["Al", 2.05, 16.36, -6.15], ["Al", 2.06, 10.23, 4.13], ["Al", 0.01, 14.34, -6.15], ["Al", 2.05, 12.3, -6.15], ["Al", 2.05, 14.33, -8.2], ["Al", 0.0, 14.32, -2.07], ["Al", 2.04, 12.3, -2.04], ["Al", 2.07, 14.34, -4.09], ["Al", 16.39, 14.32, 2.02], ["Al", 1.97, 12.16, 2.06], ["Al", 2.01, 14.39, -0.11], ["Al", 0.01, 2.04, -2.05], ["Al", 2.05, 12.3, 6.19], ["Al", 2.04, 14.35, 4.12], ["Al", 0.01, 18.45, -2.05], ["Al", 2.07, 16.42, -2.06], ["Al", 2.05, 18.47, -4.07], ["Al", 0.01, 6.13, -6.16], ["Al", 2.06, 16.42, 2.02], ["Al", 2.05, 6.16, -8.21], ["Al", 4.09, 10.26, -10.23], ["Al", 6.16, 8.21, -10.24], ["Al", 6.13, 2.06, 0.03], ["Al", 4.08, 6.14, -2.06], ["Al", 6.13, 4.09, -2.07], ["Al", 6.12, 6.13, -4.11], ["Al", 4.1, 6.13, 2.05], ["Al", 6.15, 4.11, 2.04], ["Al", 6.12, 6.13, -0.03], ["Al", 4.09, 10.25, -6.15], ["Al", 6.13, 8.19, -6.17], ["Al", 6.13, 10.24, -8.2], ["Al", 4.12, 10.23, -2.07], ["Al", 6.15, 8.2, -2.04], ["Al", 6.16, 10.26, -4.1], ["Al", 4.09, 10.25, 2.08], ["Al", 6.12, 8.18, 2.05], ["Al", 6.16, 10.23, 0.03], ["Al", 3.97, 10.2, 6.21], ["Al", 6.13, 16.4, -6.15], ["Al", 6.19, 10.23, 3.99], ["Al", 4.1, 14.33, -6.14], ["Al", 6.12, 12.3, -6.14], ["Al", 6.15, 14.35, -8.19], ["Al", 4.1, 14.37, -2.04], ["Al", 6.16, 12.33, -2.07], ["Al", 6.14, 14.37, -4.11], ["Al", 4.24, 14.44, 2.05], ["Al", 6.16, 12.31, 2.07], ["Al", 6.14, 14.38, -0.01], ["Al", 4.11, 2.04, -2.02], ["Al", 6.21, 12.45, 6.21], ["Al", 6.17, 14.34, 4.11], ["Al", 4.11, 18.47, -2.04], ["Al", 6.16, 16.43, -2.06], ["Al", 6.15, 18.48, -4.07], ["Al", 4.09, 6.17, -6.15], ["Al", 6.17, 4.13, -6.17], ["Al", 6.16, 6.17, -8.22], ["Al", 8.21, 10.27, -10.26], ["Al", 10.24, 8.24, -10.25], ["Al", 10.25, 2.06, -0.05], ["Al", 8.19, 6.16, -2.06], ["Al", 10.26, 4.12, -2.08], ["Al", 10.25, 6.16, -4.11], ["Al", 8.07, 6.17, 2.02], ["Al", 10.3, 3.98, 2.0], ["Al", 10.24, 6.12, 0.01], ["Al", 8.19, 10.25, -6.13], ["Al", 10.25, 8.21, -6.15], ["Al", 10.27, 10.26, -8.2], ["Al", 8.08, 10.3, -2.01], ["Al", 10.28, 8.06, -2.0], ["Al", 10.27, 10.31, -4.23], ["Al", 8.23, 10.27, 2.04], ["Al", 10.25, 8.21, 2.07], ["Al", 10.24, 10.23, 0.02], ["Al", 8.21, 10.29, 6.15], ["Al", 10.23, 16.45, -6.16], ["Al", 10.27, 10.27, 4.1], ["Al", 8.18, 14.39, -6.17], ["Al", 10.26, 12.33, -6.17], ["Al", 10.3, 14.41, -8.08], ["Al", 8.2, 14.38, -2.07], ["Al", 10.23, 12.32, -2.07], ["Al", 10.23, 14.36, -4.13], ["Al", 8.2, 14.36, 2.03], ["Al", 10.26, 12.31, 2.04], ["Al", 10.23, 14.35, -0.01], ["Al", 8.23, 2.07, -2.07], ["Al", 10.27, 12.32, 6.14], ["Al", 10.26, 14.37, 4.09], ["Al", 8.21, 18.47, -2.06], ["Al", 10.26, 16.42, -2.05], ["Al", 10.26, 18.49, -4.1], ["Al", 8.2, 6.14, -6.17], ["Al", 10.24, 16.39, 2.05], ["Al", 10.24, 6.15, -8.19], ["Al", 12.34, 10.26, -10.25], ["Al", 14.35, 8.21, -10.26], ["Al", 14.37, 2.07, -0.01], ["Al", 12.31, 6.14, -2.07], ["Al", 14.38, 4.08, -2.07], ["Al", 14.34, 6.09, -4.25], ["Al", 12.34, 6.14, 2.06], ["Al", 14.38, 4.11, 2.05], ["Al", 14.37, 6.15, 0.02], ["Al", 12.33, 10.24, -6.17], ["Al", 14.36, 8.18, -6.16], ["Al", 14.37, 10.25, -8.21], ["Al", 12.29, 10.25, -2.06], ["Al", 14.33, 8.31, -1.99], ["Al", 14.36, 10.24, -4.1], ["Al", 12.29, 10.24, 2.06], ["Al", 14.35, 8.19, 2.07], ["Al", 14.33, 10.25, 0.02], ["Al", 12.31, 10.28, 6.16], ["Al", 14.38, 16.41, -6.13], ["Al", 14.35, 10.25, 4.11], ["Al", 12.33, 14.33, -6.15], ["Al", 14.38, 12.29, -6.15], ["Al", 14.38, 14.35, -8.19], ["Al", 12.29, 14.36, -2.05], ["Al", 14.34, 12.28, -2.07], ["Al", 14.37, 14.36, -4.1], ["Al", 12.29, 14.34, 2.05], ["Al", 14.33, 12.29, 2.05], ["Al", 14.32, 14.33, 0.01], ["Al", 12.31, 2.07, -2.07], ["Al", 14.36, 12.34, 6.14], ["Al", 14.35, 14.34, 4.08], ["Al", 12.18, 18.51, -2.01], ["Al", 14.4, 16.28, -2.01], ["Al", 14.4, 18.5, -4.22], ["Al", 12.28, 6.15, -6.17], ["Al", 14.36, 16.35, 2.03], ["Al", 14.35, 6.13, -8.18], ["Sc", 16.4, 20.5, -4.09], ["Sc", 0.03, 4.02, -4.14], ["Sc", 0.01, 4.11, -0.01], ["Sc", 16.4, 8.19, -8.21], ["Sc", 0.05, 8.25, -4.15], ["Sc", 0.03, 8.22, 0.08], ["Sc", 0.0, 8.2, 4.11], ["Sc", 0.0, 12.3, -8.19], ["Sc", 0.01, 12.29, -4.1], ["Sc", 16.33, 12.26, -0.03], ["Sc", 0.01, 12.3, 4.09], ["Sc", 0.07, 16.37, -4.12], ["Sc", 16.4, 16.38, -0.01], ["Sc", 4.08, 8.23, -12.22], ["Sc", 4.09, 4.08, -4.11], ["Sc", 4.1, 4.1, 0.01], ["Sc", 4.1, 8.21, -8.21], ["Sc", 4.1, 8.2, -4.11], ["Sc", 4.09, 8.2, 0.0], ["Sc", 4.07, 8.13, 4.08], ["Sc", 4.1, 12.29, -8.2], ["Sc", 4.1, 12.3, -4.09], ["Sc", 4.15, 12.25, -0.05], ["Sc", 4.08, 12.33, 4.12], ["Sc", 4.11, 16.41, -4.1], ["Sc", 4.13, 16.49, -0.02], ["Sc", 8.2, 0.02, -0.01], ["Sc", 8.19, 4.11, -4.11], ["Sc", 8.17, 4.08, -0.08], ["Sc", 8.2, 8.22, -8.19], ["Sc", 8.15, 8.15, -4.15], ["Sc", 8.17, 8.16, 0.08], ["Sc", 8.16, 8.29, 4.12], ["Sc", 8.15, 12.26, -8.15], ["Sc", 8.17, 12.38, -4.14], ["Sc", 8.2, 12.31, -0.02], ["Sc", 8.28, 12.34, 4.07], ["Sc", 8.19, 16.43, -4.11], ["Sc", 8.2, 16.41, -0.01], ["Sc", 12.29, 0.08, -0.02], ["Sc", 12.31, 4.1, -4.11], ["Sc", 12.32, 4.11, -0.01], ["Sc", 12.31, 8.19, -8.21], ["Sc", 12.31, 8.2, -4.15], ["Sc", 12.3, 8.18, 0.0], ["Sc", 12.31, 8.2, 4.12], ["Sc", 12.39, 12.28, -8.18], ["Sc", 12.3, 12.3, -4.11], ["Sc", 12.28, 12.29, -0.01], ["Sc", 12.3, 12.31, 4.1], ["Sc", 12.26, 16.36, -4.16], ["Sc", 12.26, 16.38, 0.06]]}, "run_times": ["relaxations with the learned potential PET-MAD, and not DFT, 5 runs (57 to 214 atoms): 30 to 140 s each on 4 vCPUs (AMD EPYC).", "PBEsol relaxation, in VASP, 4 runs (208 to 214 atoms): 497 to 2,235 s each on 32 vCPUs (AMD EPYC).", "r²SCAN single point with optical matrix elements, in VASP, 6 runs (208 to 214 atoms): 1,599 to 4,907 s each on 32 vCPUs (AMD EPYC).", "PBEsol single point with optical matrix elements, in VASP, 6 runs (208 to 214 atoms): 833 to 2,300 s each on 32 vCPUs (AMD EPYC, Intel Xeon).", "LDA single point with optical matrix elements, in VASP, 6 runs (208 to 214 atoms): 1,156 to 1,760 s each on 32 vCPUs (AMD EPYC, Intel Xeon)."]}